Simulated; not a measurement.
{"reaction": "RhF3 + NH3 → RhF2(NH2) + HF", "what": "Exchange of F in rhodium trifluoride with NH3, in the gas", "ligands": {"NH2": "amido"}, "about": "Each species is calculated as one uncharged molecule in vacuum, in its lowest form found, whatever its form in a real solid, liquid or vapour. Molecules are chosen to fill series, and some have never been made.", "series": ["Exchange of F in MF3 with NH3, in the gas", "Exchange of X in RhX3 with NH3, in the gas", "Exchange of F in RhF3 with a co-reactant, in the gas"], "method": {"program": "The DFT code, in Gaussian basis sets, with all electrons and scalar relativity (X2C).", "structures": "Shapes, conformers and spins were searched with the learned potential OrbMol-v2. The lowest few of each spin were then relaxed in PBE0-D3(BJ), which also gave the harmonic vibrations. That used x2c-TZVPPall on C and H, and the energies' basis on other atoms.", "energies": "Single points on those structures, each with a search for lower electronic states, in x2c-TZVPPall (quadruple zeta from K on) with added diffuse functions, and with no counterpoise correction. Open shells are unrestricted, and so is a singlet where that lowers it. Each species has the spin that is lowest in ωB97M-V, which is the main method. ωB97M(2) is a double hybrid. Its second-order term can fail badly for a partly filled d shell, above all in the first row.", "CCSD(T)": "On restricted Hartree–Fock orbitals, in x2c-TZVPPall, plus MP2's change on going to x2c-QZVPPall with added diffuse functions. Hf to Hg instead have cc-pwCVTZ-PP and cc-pwCVQZ-PP, with core potentials. The valence is correlated, with any shells just under it, and the rest is frozen. It isn't extrapolated to a complete basis. Where CCSD(T)'s reference wasn't Hartree–Fock's lowest determinant, both runs of MP2 kept that reference, by maximum overlap. ", "thermal_terms": "An ideal gas at 1 bar, of rigid rotors with PBE0-D3(BJ)'s unscaled harmonic vibrations. The entropy of modes under about 100 cm⁻¹ is damped by Grimme's formula. Only one conformer counts, so entropies and free energies of floppy molecules are rough. All the methods share these terms, and the spin–orbit shift.", "charges_and_bond_orders": "Intrinsic charges and spin populations come from the DFT code's own form of intrinsic atomic orbitals, and bond orders are Wiberg–Mayer indices in similar orbitals.", "spin_orbit_coupling": "Its shift is that of self-consistent two-component PBE0, in a triple-zeta basis with spin–orbit core potentials on heavy atoms. A light degenerate radical has its first-order lowering instead, and a free F, Cl or Br atom has its hydride's shift plus that lowering (an atom's from the DFT code's built-in PBE atom)."}, "check_against_measurements": "This reaction counts as unchecked, as the check had too few cases like it. On 30 measured exchange enthalpies (nearly all the mean, per ligand, of replacing all of a centre's halides, methyls or hydrides with HF or water), ωB97M-V is off by a mean of 5 kJ/mol (11%), and passes the marks that were set beforehand.", "check_of_the_search": "Of 139 random reactions that were searched again, with 2.5 times the effort and other random starts, 0 of 263 species and 2 of 32 saddles came out over 4 kJ/mol lower. The largest fall in a barrier was 41 kJ/mol (13%). The reaction enthalpies moved by a mean of 0.1 kJ/mol (0.04%). That leaves out 1 whose repeat hadn't ended.", "doubts": ["Some of these results are doubtful; see the notes after them."], "products_less_reactants": {"enthalpy_at_298_K_kJ_per_mol": {"ωB97M-V": -57.7, "PBE0-D3(BJ)": -56.2, "r²SCAN-D4": -42.2, "ωB97M(2)": -59.2, "CCSD(T)": -64.5}, "agreement": "The 5 values agree on its sign. They span 22 kJ/mol, or 39% of ωB97M-V's.", "its_parts_kJ_per_mol": {"ωB97M-V electronic energy": -53.2, "spin–orbit shift": 0.2, "PBE0-D3(BJ) zero-point energy": -5.9, "heating to 298 K": 1.3}, "PBE0-D3(BJ)_entropy_at_298_K_J_per_mol_K": -5, "ωB97M-V_Gibbs_energy_at_1_bar_kJ_per_mol": {"298 K": -56, "500 K": -56, "700 K": -56}, "D3(BJ)_dispersion's_part_of_PBE0's_value_kJ_per_mol": -2.4}, "barrier": {"path": "One step, in the reactant's spin, in which one molecule of the co-reactant binds to the centre, and passes a hydrogen to the leaving ligand's donor atom. No other mechanism was searched, and one may be faster. Any complex of the two reactants isn't calculated here. Where a Lewis acid meets a base such as NH3 or H2O, the barrier from their complex can be higher by 100 kJ/mol or more.", "search": "It's the lowest found in 16 tries with the learned potential OrbMol-v2, refined in ωB97M-V. It was followed downhill to both sides in ωB97M-V too. ", "check_against_measurements": "This kind of step is unchecked, as the check had no such case. A check on 9 measured activation energies (of β-hydride elimination from alkyls of B, Al and Ga, and of the decay of SiH4, Si2H6 and GeH4) missed its marks, as only 5 gave a saddle in PBE0. With ωB97M-V added for such saddles, 9 of the same cases give one, and ωB97M-V is off by a mean of 10 kJ/mol (6.3%), and most on Si2H6, whose saddle lies under its products. Its changes between like molecules are 83% off, and too few are clear for a verdict.", "notes": ["PBE0-D3(BJ) gave no saddle here that could be followed down to both sides, so for this barrier the structures and vibrations of the saddle and the reactants are ωB97M-V's.", "The saddle lies below the separate reactants, which first bind to each other.", "In enthalpy the saddle lies below the separate products, so parting those takes more than this barrier."], "from_the_separate_reactants_to_the_saddle_without_tunnelling": {"enthalpy_at_298_K_kJ_per_mol": {"ωB97M-V": -65.4, "PBE0-D3(BJ)": -65.8, "r²SCAN-D4": -60.0, "ωB97M(2)": -59.3, "CCSD(T)": -68.1}, "agreement": "The 5 values agree on its sign. They span 9 kJ/mol, or 13% of ωB97M-V's.", "its_parts_kJ_per_mol": {"ωB97M-V electronic energy": -60.7, "spin–orbit shift": -0.1, "ωB97M-V zero-point energy": 1.0, "heating to 298 K": -5.7}, "ωB97M-V_entropy_at_298_K_J_per_mol_K": -154, "ωB97M-V_Gibbs_energy_at_1_bar_kJ_per_mol": {"298 K": -20, "500 K": 12, "700 K": 43}, "D3(BJ)_dispersion's_part_of_PBE0's_value_kJ_per_mol": -6.4}, "saddle_in_ωB97M-V_with_PBE0's_charges_and_orders": {"imaginary_wavenumber_cm⁻¹": 379, "breaking": [{"bond": "N–H", "length_Å": 1.402, "order": 0.38}, {"bond": "Rh–F", "length_Å": 2.264, "order": 0.23}], "forming": [{"bond": "F–H", "length_Å": 1.068, "order": 0.44}, {"bond": "Rh–N", "length_Å": 1.962, "order": 0.85}], "moving_hydrogen's_intrinsic_charge_e": 0.41, "centre's_intrinsic_charge_e": 1.37, "atoms_Å": "Rh 0.000 0.000 0.000; F -0.083 0.668 -1.752; F -0.495 -0.630 1.697; F 2.181 -0.607 0.030; N 0.298 -1.826 -0.653; H 1.606 -1.425 -0.347; H -0.197 -2.488 -0.065; H -0.015 -1.904 -1.614"}}, "rates": {"method": "Transition-state theory for this one path, with no tunnelling or recrossing, for a free precursor molecule in 100 Pa of the co-reactant. It's capped where the step or its reverse would outrun the collisions of hard spheres 5 Å across. Where the two bind by over about 90 kJ/mol, most of the precursor can be held as their complex, and reacts more slowly than this. It's the forward rate alone, in the high-pressure limit, so a small molecule at a reactor's pressure can be far slower, and a surface far faster. The rates aren't checked against measurements, and an error of 10 kJ/mol changes one 8-fold at 300 °C. The methods share their entropies, whose error can be tenfold too, and isn't in the spread.", "200 °C": "In every method it's at the cap that the reactants' meeting sets, 10^7.0 per s, so the energies don't limit it.", "300 °C": "In every method it's at the cap that the reactants' meeting sets, 10^6.9 per s, so the energies don't limit it.", "400 °C": {"log10_of_the_rate_per_s": {"ωB97M-V": 6.9, "PBE0-D3(BJ)": 6.9, "r²SCAN-D4": 6.7, "ωB97M(2)": 6.7, "CCSD(T)": 6.9}, "spread_across_methods_in_powers_of_ten": 0.2, "at the cap that the reactants' meeting sets": ["ωB97M-V", "PBE0-D3(BJ)", "CCSD(T)"]}}, "species": [{"species": "RhF3", "name": "rhodium trifluoride", "formula": "F3Rh", "spin": "triplet", "⟨S²⟩_in_ωB97M-V": 2.009, "spins_tried": ["singlet", "triplet", "quintet"], "electronic_energies_of_other_low_spins_over_this_one_kJ_per_mol": {"broken-symmetry singlet (a mixture of spins, with ⟨S²⟩ = 1.00 in ωB97M-V)": {"ωB97M-V": 34.6, "PBE0-D3(BJ)": 34.7, "r²SCAN-D4": 35.4, "ωB97M(2)": 35.2}}, "starts_relaxed": {"by the learned potential": 54, "by DFT, until clearly higher": 15}, "in_PBE0-D3(BJ)": {"bonds_to_the_centre": [{"ligand": "F", "count": 1, "distances_Å": {"Rh–F": 1.845}, "bond_order": 0.76, "relaxed_force_constant_N_per_m": 379, "ligand's_intrinsic_charge_e": -0.47}, {"ligand": "F", "count": 2, "distances_Å": {"Rh–F": 1.81}, "bond_order": 0.74, "relaxed_force_constant_N_per_m": 459, "ligand's_intrinsic_charge_e": -0.48}], "angles_degrees": {"F–Rh–F": [98, 163]}, "centre's_charge_e": {"intrinsic": 1.44, "Bader": 1.58}, "centre's_intrinsic_spin_population": 1.53, "dipole_moment_D": 2.39, "highest_filled_level_eV": -9.05, "orbital_gap_eV": 3.88, "zero_point_energy_kJ_per_mol": 15.4, "entropy_at_298_K_J_per_mol_K": 317, "strongest_harmonic_infrared_bands_[cm⁻¹,km/mol]": [[154, 5], [183, 14], [202, 13], [620, 89], [727, 248]], "atoms_Å": "Rh 0.000 0.000 0.000; F -0.444 1.003 -1.483; F -1.561 0.158 0.903; F 1.688 -0.445 -0.477"}}, {"species": "NH3", "name": "ammonia", "formula": "H3N", "smiles": "N", "spin": "singlet"}, {"species": "RhF2(NH2)", "name": "amidodifluororhodium", "formula": "H2F2NRh", "spin": "triplet", "⟨S²⟩_in_ωB97M-V": 2.008, "spins_tried": ["singlet", "triplet", "quintet"], "electronic_energies_of_other_low_spins_over_this_one_kJ_per_mol": {"singlet": {"ωB97M-V": 10.4, "PBE0-D3(BJ)": 7.2, "r²SCAN-D4": 6.8, "ωB97M(2)": -3.1}}, "starts_relaxed": {"by the learned potential": 78, "by DFT, until clearly higher": 16}, "in_PBE0-D3(BJ)": {"bonds_to_the_centre": [{"ligand": "F", "count": 2, "distances_Å": {"Rh–F": 1.878}, "bond_order": 0.58, "relaxed_force_constant_N_per_m": 375, "ligand's_intrinsic_charge_e": -0.6}, {"ligand": "NH2", "count": 1, "distances_Å": {"Rh–N": 1.833}, "bond_order": 1.27, "relaxed_force_constant_N_per_m": 415, "ligand's_intrinsic_charge_e": 0.04}], "angles_degrees": {"F–Rh–F": [176], "F–Rh–N": [92]}, "centre's_charge_e": {"intrinsic": 1.16, "Bader": 1.28}, "centre's_intrinsic_spin_population": 1.31, "dipole_moment_D": 1.71, "highest_filled_level_eV": -7.71, "orbital_gap_eV": 3.69, "zero_point_energy_kJ_per_mol": 75.3, "entropy_at_298_K_J_per_mol_K": 331, "strongest_harmonic_infrared_bands_[cm⁻¹,km/mol]": [[335, 173], [650, 192], [811, 43], [3531, 67], [3676, 48]], "atoms_Å": "Rh 0.000 0.000 0.000; F -1.868 -0.121 0.143; F 1.877 0.040 -0.036; N -0.119 1.134 -1.435; H -1.015 1.425 -1.803; H 0.708 1.493 -1.891"}}, {"species": "HF", "name": "hydrogen fluoride", "formula": "HF", "smiles": "F", "spin": "singlet"}], "notes_on_the_results": {"doubts": ["The methods disagree on the spin of RhF2(NH2): the singlet is lower in ωB97M(2). Every value is for the triplet.", "The DFT code warned of RhF3 in CCSD(T) (reference not lowest), so that method's value is less sure.", "CCSD(T) is unsure for RhF2(NH2), whose T1 diagnostic is 0.048."]}, "run_times": ["search over shapes, conformers and spins, with the learned potential OrbMol-v2, 4 runs (2 to 6 atoms): 10 to 68 s each on 4 vCPUs (AMD EPYC).", "PBE0-D3(BJ) relaxations and vibrations, in the DFT code, 4 runs (2 to 6 atoms): 4 to 1,728 s each on 4 vCPUs (AMD EPYC).", "single points in four functionals, with PBE0's charges and bond orders, in the DFT code, 9 runs (2 to 8 atoms): 7 to 179 s each on 4 vCPUs (AMD EPYC).", "PBE0 single points without and with spin–orbit coupling, in the DFT code, 7 runs (2 to 8 atoms): 3 to 53 s each on 4 vCPUs (AMD EPYC).", "CCSD(T) in a triple-zeta basis, and MP2 in a quadruple-zeta one, in the DFT code, 6 runs (4 to 8 atoms): 161 to 619 s each on 8 vCPUs (AMD EPYC, Intel Xeon).", "CCSD(T) in a triple-zeta basis, and MP2 in a quadruple-zeta one, in the DFT code, 3 runs (2 to 4 atoms): 3 to 4 s each on 4 vCPUs (AMD EPYC).", "search for the saddle point, with the learned potential OrbMol-v2 (8 atoms): 80 s on 4 vCPUs (AMD EPYC).", "PBE0-D3(BJ) saddle search and vibrations, in the DFT code (8 atoms): 705 s on 4 vCPUs (AMD EPYC).", "ωB97M-V saddle search, relaxations and vibrations, in the DFT code (8 atoms): 1,017 s on 8 vCPUs (AMD EPYC)."]}